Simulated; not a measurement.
{"film": "amorphous In–Ti oxide (In:Ti = 5:1)", "defect": "one H in an oxygen vacancy", "series": "Single H atoms in oxygen vacancies in amorphous In–Ti oxide (In:Ti = 5:1), from site to site", "method": "Plane-wave PAW DFT in our DFT code, at the one k-point (¼, ¼, ¼) and at the film's own fixed lattice. r²SCAN found the structures, with the middle of a smooth cutoff at 330 eV in the searches and then at 540 eV. HSE06, DD-PBE0 and HISS are single points at those structures, at 510 eV. DD-PBE0 has 1/ε∞ = 0.24 of exact exchange, by the film's calculated ε∞, and HISS is a double range-separated hybrid. An even number of electrons was relaxed without spin, and then tested for a lower magnetic state in r²SCAN, but in the hybrids' single points only at saddles with a narrow gap, and where Ti has about a fifth or more of r²SCAN's highest filled level. \"HSE06, relaxed\" is no single point, but has each structure converged again in HSE06. At each charge DFT relaxed starting structures about the site, and for a full shell that stayed there a learned potential proposed more. The lowest form at the site was taken, which needn't be the lowest in the cell. Where hops were searched, it then settled, step by step, into any lower minimum that it reaches with its electrons kept, either over less than 0.2 eV or, if that minimum is no hop away, by a way no higher than its lowest hop. Values are for the settled form unless they say otherwise. No search was made for single electrons on one or two Ti ions, which r²SCAN may not hold. Only forms with the H on metal were searched, and a hydroxyl beside trapped electrons may lie lower, as one did by 1.1 eV in r²SCAN in a cell of amorphous SnO₂. Further electrons count as the defect's if a metal within 4.2 Å of the H has a good share of them, so their trap may be a new bond beside it. Some starts at −1 moved metals, an O or the H by 1 to 3 Å to make room for one, and how fast such a form arises is unknown. The learned potential followed up only the first round of those starts, and only where that gave a new or lower form. A formation energy has the Fermi level at the conduction edge, counts O from ½O₂ and H from ½H₂ at rest, and has Kumagai and Oba's correction for a charge's images. A level (q/q′) is the Fermi level at which those charges tie. Levels are counted from the same method's conduction edge in the perfect cell, with its atoms at rest, so a negative one is in the gap and a positive one in the band. That edge is at Γ, from a 2×2×2 mesh. Electrons that spread over more than a quarter of the atoms are the band's, and give no value. Atoms' shares and charges, lengths and harmonic wavenumbers are r²SCAN's. A free energy adds the ideal gas and three modes for each atom that comes or goes, and no other change in the film's vibrations or edges. To see whether the glass itself had relaxed, each full shell's form was undone, with any missing O put back in the best of up to 25 holes. A form one hop away wasn't, and may include such a gain. It's the end of one of the lowest few hops, and others may end lower. A metal counts as bonded to O and to H within 2.65 and 2.45 Å for In and 2.55 and 2.3 Å for Ti. A bond to O is broken or made if it passes that by 0.15 Å on both sides. Coordinates are in Å from the O, the vacant site, the H or the middle of two H.", "film's_making": "The film is modelled by 6 cubic and periodic cells of 155 atoms, with no surface and no hydrogen of their own. They're fully oxidised (In at +3, Ti at +4), so no cation dopes them, and they have no carriers. A learned potential cooled each from a melt, at 30 K/ps from 1,900 to 700 K, at no pressure. Its cations began mixed at random, and cells so small can't show whether they would separate. 1 more of this film's cells was dropped for beginning to crystallise. r²SCAN relaxed the cells to zero pressure, though a cube keeps a shear stress, mostly of 1 to 2 GPa, and aged them: it put a vacancy (neutral, and +2) or a proton at each O, or a hydride beside each metal atom, relaxed, undid that and relaxed again, and kept forms that were over 0.04 eV lower with no O–O or metal–metal bond. A wider search can still find lower ones. A sputtered or ALD film isn't made so, and its structure may differ.", "known_errors": "A random sample of defects was repeated, across some tens of amorphous oxides of In or Sn with various other cations. At the same structures, 34 r²SCAN levels differed in VASP by 0.03 eV, and 70 formation energies by 0.05 (root mean squares; 2 and 4% of the gap). From each method's conduction edge, 136 levels lay on average 0.53 eV higher in r²SCAN than in the RPA with G₀W₀'s edge, and 0.38 higher in HSE06 (20 and 14% of G₀W₀'s gap). DD-PBE0's and HISS's differed from the RPA's by 2 and 4% of it (root mean squares), though their gaps are 19 and 23% wider. None of those was a one-electron level, or that of a hydroxyl's own search. The following tests are of the same methods in amorphous In–Ga–Zn oxides, and not in this film. At 34 sites r²SCAN's search was repeated with twice the effort and another seed. Of their 60 forms, 49 kept their energy within 0.05 eV. Seven came out lower, by up to 0.4 eV (about 30% of r²SCAN's gap), and four higher, by up to 0.75. Forms in five compositions were relaxed again in cells eight times as large, in r²SCAN at the lower cutoff and with no new search. Some bare vacancies then gave their electrons to the band, and fell by 0.4 to 1.5 eV (30% of r²SCAN's gap or more), so the small cell can hold forms that a film wouldn't. They were all three neutral ones whose filled level lay within 0.3 eV of the conduction edge, three of 13 from there to 0.7, and seven of nine at +1 within 0.6, but none of 13 deeper forms. With electrons kept at the defect, 39 levels moved by 0.05 eV (root mean square; 4% of that gap), and 81 formation energies by 0.06, but 20 others, in which more than five atoms move over 0.5 Å, by 0.18 (15%). Those tests were made before starts that rearrange the film were added at −1. With about twice the starts, that form's energy then stayed within 0.05 eV at 11 of 16 sites, fell at two, by up to 0.7 eV (about half of r²SCAN's gap), and rose at three, by up to 0.5. In cells eight times as large, 20 forms with two electrons trapped beside one H were relaxed again too. Five of the nine whose filled level lay over r²SCAN's conduction edge or within 0.3 eV of it gave them to the band, but none of 11 deeper ones. With their electrons kept, their levels moved by 0.05 eV (root mean square; 3% of r²SCAN's gap).", "lab_check": "Nothing that this method gives for defects in this film has been checked against measurements. Against six measured amorphous oxides with Sn or Mg, HSE06's gaps were on average 31% too narrow, and HISS's and DD-PBE0's 12 and 15% off (root mean squares). What follows is of the same method in oxides of In, Ga and Zn alone. We found no measured thermodynamic level or formation energy of this defect in an amorphous film, so those and their trends with composition are unchecked. In crystalline ZnO, r²SCAN makes H on an O site a shallow donor, as is observed. Five of hydrogen's harmonic wavenumbers in crystalline ZnO and In₂O₃ were 5.3% from measured ones in r²SCAN (root mean square, with the stretches' anharmonicity taken out), which just misses our bar of 5%. This defect's two were 8% low and 5% high. HSE06's gap of amorphous InGaZnO₄ is 21% under measured ones, and DD-PBE0's and HISS's are 8 to 9% over.", "cell": {"atoms": "In50 Ti10 O95", "side_Å": 12.6, "film's_density_g/cm³": 6.37}, "site": "cell 4, site 81 (In3Ti), an O that was chosen at random, apart from its cell's others", "that_O_in_the_perfect_film": {"its_metals_(and_how_many_O_each_has)": "Ti at 1.95 Å (6 O), In at 2.22 Å (6 O), In at 2.37 Å (7 O), In at 2.44 Å (5 O)", "Bader_charge_e": -1.31, "electron's_potential_energy_over_the_mean_at_O_eV": -0.02, "atoms_within_3.5_Å_xyz": "O 0.00 0.00 0.00; Ti 1.78 -0.66 0.47; In 0.14 2.20 0.18; In -0.95 -0.32 2.15; In -1.69 -1.36 -1.12; O 1.17 -0.64 2.33; O -2.17 -1.43 0.83; O 2.33 -0.23 -1.45; In 0.62 0.18 -2.76; O 2.17 1.85 0.58; O -0.15 2.01 -2.10; O -0.67 1.89 2.16; O -0.04 -1.79 -2.35; O 1.88 -2.45 0.10; O -2.02 2.72 0.08"}, "cell's_gap_eV": {"r²SCAN": 1.74, "HSE06": 2.7, "DD-PBE0": 3.32, "HISS": 3.63, "HSE06, relaxed": 2.75}, "calculated_static_permittivity_in_the_correction": 18.1, "charges": [{"charge": "+1", "starting_structures": "28", "hydrogen_is": "H on metal", "hydrogen": [{"nearest_O_Å": 2.562, "its_metals": "In at 1.94 Å (5 O), Ti at 2.02 Å (5 O)", "Bader_charge_e": -0.54}], "from_the_chosen_site_Å": 0.32, "film's_change": {"furthest_move": "O by 0.62 Å", "move_over_0.5_Å": "1 O", "bonds_broken": "1 In–O", "bonds_made": "1 In–O"}, "atoms_within_3.5_Å_xyz": "H 0.00 0.00 0.00; In -0.02 1.93 0.19; Ti 1.78 -0.80 0.53; O 0.97 -0.79 2.24; O -2.23 -1.14 0.56; In -1.15 -0.56 2.25; O 2.06 1.52 0.53; O 2.17 -0.45 -1.44; O -0.34 1.72 -2.08; In 0.46 -0.07 -2.79; O -0.86 1.62 2.18; O -0.24 -1.98 -2.25; In -2.11 -1.75 -1.35; O 1.73 -2.62 0.13; O -2.20 2.45 0.10", "H's_wavenumbers_cm⁻¹": [1231, 998, 805], "formation_energy_eV": {"r²SCAN": 3.42, "HSE06": 3.33, "DD-PBE0": 3.62, "HISS": 3.96, "HSE06, relaxed": 3.39}, "of_which_the_images'_correction_in_r²SCAN_eV": 0.07, "to_add_for_a_free_energy_eV": {"for its H, against 0.05 bar of H₂": {"100 °C": 0.3, "250 °C": 0.43}, "note": "Those two gases can't be in equilibrium together. In H₂, water sets a far lower potential for O, which wasn't calculated."}}, {"charge": "0", "starting_structures": "11, of which 6 gave electrons to the conduction band", "hydrogen_is": "H on metal", "hydrogen": [{"nearest_O_Å": 2.155, "its_metals": "In at 1.79 Å (4 O), Ti at 1.94 Å (5 O)", "Bader_charge_e": -0.48}], "trapped_electrons": {"of_the_highest_filled_level": "In with 4 O has 24% (and gains 0.43 e), In with 4 O has 14% (and gains 0.23 e)", "closest_of_those_metals": "In–In at 3.15 Å, against 3.54 in the perfect film"}, "from_the_chosen_site_Å": 0.75, "film's_change": {"furthest_move": "O by 1.68 Å", "move_over_0.5_Å": "5 O and 2 In", "bonds_broken": "3 In–O and 1 Ti–O", "bonds_made": "4 In–O and 2 Ti–O"}, "trapped_electrons'_Kohn–Sham_level_eV": {"r²SCAN": -0.67, "HSE06": -1.18, "DD-PBE0": -1.79, "HISS": -1.73, "HSE06, relaxed": -1.11}, "formation_energy_eV": {"r²SCAN": 4.82, "HSE06": 4.64, "DD-PBE0": 4.64, "HISS": 4.97, "HSE06, relaxed": 4.66}}, {"charge": "−1", "starting_structures": "109, of which 67 gave electrons to the conduction band, 6 trapped their charge elsewhere in the film and 1 went to another place or bonding", "hydrogen_is": "H on metal", "hydrogen": [{"nearest_O_Å": 2.148, "its_metals": "In at 1.79 Å (5 O), Ti at 1.93 Å (5 O)", "Bader_charge_e": -0.48}], "trapped_electrons": {"of_the_highest_filled_level": "In with 4 O has 23% (and gains 0.73 e), In with 4 O has 15% (and gains 0.40 e)", "closest_of_those_metals": "In–In at 2.85 Å, against 3.54 in the perfect film"}, "from_the_chosen_site_Å": 0.71, "film's_change": {"furthest_move": "O by 1.70 Å", "move_over_0.5_Å": "5 O, 3 In and 1 Ti", "bonds_broken": "3 In–O and 1 Ti–O", "bonds_made": "6 In–O and 2 Ti–O"}, "atoms_within_3.5_Å_xyz": "H 0.00 0.00 0.00; In -0.02 1.73 0.46; Ti 1.09 -1.49 0.57; O -0.72 -1.92 0.64; O 1.73 -0.93 -1.19; O -0.37 1.49 -2.11; O 1.94 1.42 1.05; In 0.08 -0.49 -2.65; O -0.90 1.21 2.38; O 1.01 -1.23 2.45; In -1.17 -0.99 2.51; O -2.21 2.07 0.26; In -2.25 -2.02 -0.88; In 3.18 0.54 -0.47; O -2.33 -0.47 -2.31; O -0.48 -2.50 -2.14", "H's_wavenumbers_cm⁻¹": [1739, 832, 809], "trapped_electrons'_Kohn–Sham_level_eV": {"r²SCAN": -0.83, "HSE06": -1.38, "DD-PBE0": -1.99, "HISS": -1.9, "HSE06, relaxed": -1.43}, "formation_energy_eV": {"r²SCAN": 4.43, "HSE06": 4.05, "DD-PBE0": 3.76, "HISS": 4.06, "HSE06, relaxed": 4.05}, "of_which_the_images'_correction_in_r²SCAN_eV": 0.06, "to_add_for_a_free_energy_eV": {"note": "Those two gases can't be in equilibrium together. In H₂, water sets a far lower potential for O, which wasn't calculated."}}], "level_(+1/−1)_from_the_conduction_edge_eV": {"r²SCAN": 0.51, "HSE06": 0.36, "DD-PBE0": 0.07, "HISS": 0.05, "HSE06, relaxed": 0.33}, "stable_charge_at_the_conduction_edge,_before_any_hop": {"r²SCAN": "+1", "HSE06": "+1", "DD-PBE0": "+1", "HISS": "+1", "HSE06, relaxed": "+1"}, "those_methods_agree_on_it": true, "formation_energy_of_this_site's_vacancy_with_no_H,_before_any_settling_elsewhere,_by_charge_eV": {"+2": {"r²SCAN": 3.61, "HSE06": 3.7, "DD-PBE0": 4.28, "HISS": 4.85, "HSE06, relaxed": 3.77}}, "energy_of_filling_it_from_H₂,_for_each_H,_with_electrons_at_the_conduction_edge_eV": {"from charge +2 to +1": {"r²SCAN": -0.19, "HSE06": -0.37, "DD-PBE0": -0.66, "HISS": -0.89, "HSE06, relaxed": -0.38}}, "notes": ["At charge 0, the program warns of unconfirmed_state in r²SCAN.", "At charge −1, the film doesn't go back once the defect is undone, but in r²SCAN stays 0.27 eV over where it began."], "note_on_the_runs": "A run of rough relaxations has up to four, with the time of all and the steps of the longest.", "run_times": ["rough r²SCAN relaxations of a search, in our DFT code, 66 runs (155 atoms): 79 to 2,189 s each on 4 vCPUs (AMD EPYC, AMD EPYC 9755, Intel Xeon).", "relaxations with a learned potential, and not DFT, 2 runs (155 atoms): 7 s each on one shared H100.", "r²SCAN relaxation and single point, in our DFT code, 7 runs (155 atoms): 234 to 1,072 s each on 8 vCPUs (AMD EPYC, AMD EPYC 9755).", "single points in HSE06, DD-PBE0, HISS, with the search for lower states, in our DFT code, 6 runs (155 atoms): 41 to 184 s each on one H100.", "HSE06 relaxation and single point, in our DFT code, 6 runs (155 atoms): 23 to 74 s each on one H100.", "r²SCAN force constants by finite differences, in our DFT code, 3 runs (155 atoms): 160 to 309 s each on 8 vCPUs (AMD EPYC, AMD EPYC 9755).", "the molecule O₂ in each method, in our DFT code (2 atoms): 331 s on 8 vCPUs (AMD EPYC 9755).", "the molecule H₂ in each method, in our DFT code (2 atoms): 312 s on 8 vCPUs (Intel Xeon).", "single points in r²SCAN, HSE06, DD-PBE0, HISS, with the search for lower states, in our DFT code (155 atoms): 114 s on one H100.", "single points in HSE06, with the search for lower states, in our DFT code (155 atoms): 37 s on one H100."]}